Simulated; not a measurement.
{"formula": "DyCu4Ag", "space_group": "F-43m", "property": "surface energy and work function", "of": {"face": "(1 1 1)", "terminations": ["3 Cu, with Ag at 1.53 Å beneath it as cut", "Dy, with Cu at 0.52 Å beneath it as cut"]}, "method": {"name": "r²SCAN on a slab", "program": "our DFT code", "known_error": "In our r²SCAN tests, work functions were 0.2 eV too low on average and up to 0.7 (37 faces of 16 crystals), and five elements' mean surface energies within 21% of measurement; compounds' are untested."}, "notes": ["The surface stress is rough: in our test on one face of a metal, it went from 0.8 to 1.9 N/m with the mesh and the thickness.", "The cut breaks 27.7 Dy–Cu (2.93 Å), 13.9 Cu–Ag (2.93 Å), 13.9 Cu–Cu (2.52 Å) and 4.6 Dy–Ag (3.06 Å) bonds per nm², for the two new faces together.", "The slab's two sides differ, so its energy and stress are their means, and any pair of numbers is in the order of the terminations.", "The slab is bare and stoichiometric. A learned potential (PET-OMat) chose its cut and starting positions, from which r²SCAN relaxed it, with its middle held. A reconstruction may have been missed, and no other thickness was tried.", "The remaining notes are on the crystal's structure and ground state.", "Dy is calculated as trivalent, with its 4f electrons held in the core, so their moment and levels are left out. Its PAW file is pslibrary's, regenerated with an added f projector that was set by agreement with VASP."], "values": {"mean_surface_energy_J_per_m2": 1.53, "work_function_eV": [4.23, 3.09], "mean_tensile_surface_stress_averaged_over_directions_N_per_m": 1.4, "outer_atoms_move_out_from_slab_middle_A": [{"Cu": -0.1}, {"Dy": -0.06}]}, "structure": {"cell": {"a": 7.068}, "sites": [["Dy", "4a", 0, 0, 0], ["Cu", "16e", 0.6239, 0.6239, 0.6239], ["Ag", "4c", 0.25, 0.25, 0.25]], "relaxed_in": "r²SCAN", "starting_structure": "a calculated one from the Materials Project", "slab": {"atoms": 24, "thickness_A": 16.3, "surface_cell": {"a": 5.0, "b": 5.0, "gamma": 120.0}}}, "ground_state": {"method": "r²SCAN", "program": "our DFT code", "energy_above_hull_meV_per_atom": 0, "magnetic_order_without_4f_moments": "none"}, "notes_on_the_results": {"notes": ["Another cut of this face gives 1.52 J/m², as the mean of its two sides."]}, "run_times": {"this_property": ["The learned potential PET-OMat, first guess at the structure, which DFT may not use (6 atoms): 10 s on 4 vCPUs (Intel Xeon).", "The learned potential PET-OMat, screening and relaxations of candidate slabs, 3 runs (at most 112 atoms): from 43 s (1 face) to 3.4 min (7 faces) on 16 vCPUs, summing to 4.9 min.", "Our DFT code, r²SCAN relaxation in a fixed cell, 7 runs (cell with vacuum): from 25 s (24 atoms, 64 k-points, 5 steps) to 2.0 min (48 atoms, 32 k-points, 4 steps) on 16 vCPUs (AMD EPYC), summing to 6.5 min.", "Our DFT code, r²SCAN single point, 9 runs: from 33 s (24 atoms, 121 k-points, cell with vacuum) to 1.8 min (48 atoms, 66 k-points, cell with vacuum) on 16 vCPUs (AMD EPYC), summing to 9.0 min.", "Our DFT code, r²SCAN single point, 3 runs (6 atoms): from 74 s (1,936 k-points) to 2.6 min (2,288 k-points) on 4 vCPUs (AMD EPYC), summing to 5.3 min.", "Together these used 5.8 vCPU-hours.", "These runs were for 7 cuts of its faces together."]}}